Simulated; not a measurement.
{"formula": "Y7RhBr12", "space_group": "R-3", "property": "relaxed structure and formation energy", "method": {"name": "r²SCAN+rVV10", "program": "dft"}, "notes": ["A learned potential took the relaxation's first steps, and DFT finished it. No distortion of lower symmetry was looked for, except any that an order of spins or orbitals brings, so the crystal may be unstable against one.", "The hull is built from a list of measured and predicted phases of these elements, in the same method. Most of those were relaxed by a learned potential and then loosely by DFT, which in a few left the potential's cell as it was.", "In our tests the cohesive energies of 22 transition metals missed by 0.4 eV per atom on average, and a compound carries its elements' errors in proportion.", "A label such as Y1 counts that element's sites, in the structure's order.", "The formation energy is relative to hcp Y (ferromagnetic in r²SCAN+rVV10, unlike the real metal; the moments lower that metal by about 40 meV per Y atom), fcc Rh and solid Br₂.", "Our list of phases has no other structure of this formula, so none was compared."], "caution": "Some of these results are doubtful; see the notes after them.", "structure": {"cell": {"a": 14.562, "c": 10.051}, "sites": [["Y", "3a", 0, 0, 0], ["Y", "18f", 0.0452, 0.1672, 0.3504], ["Rh", "3b", 0, 0, 0.5], ["Br", "18f", 0.018, 0.5874, 0.1599], ["Br", "18f", 0.0494, 0.1797, 0.8438]], "relaxed_in": "r²SCAN+rVV10", "before_relaxation": {"source": "a guess, made by putting other elements into another crystal's structure, and relaxing or resizing it with learned potentials", "space_group": "R-3", "cell": {"a": 14.701, "c": 10.242}, "sites": [["Y", "3a", 0, 0, 0], ["Y", "18f", 0.0445, 0.1661, 0.3509], ["Rh", "3b", 0, 0, 0.5], ["Br", "18f", 0.0188, 0.5836, 0.1599], ["Br", "18f", 0.049, 0.1756, 0.8414]]}}, "values": {"formation_energy_eV_per_atom": -1.84, "energy_above_hull_meV_per_atom": 7, "cohesive_energy_eV_per_atom": 4.54, "band_gap_eV": 0.17, "gap_is_direct": false, "least_direct_gap_eV": 0.2, "density_g_per_cm3": 4.55, "volume_Å3_per_atom": 30.76, "magnetic_order": "none", "dimensions_of_bonding": 3, "is_polar": false, "nearest_neighbours_Å": {"Y–Rh": 2.65, "Y–Br": 2.82}, "neighbours": {"Y1": "6 Br at 2.82 Å [YBr₆ octahedron]", "Y2": "1 Rh at 2.65 Å and 5 Br at 2.90 to 3.00 Å", "Rh": "6 Y at 2.65 Å [octahedron]", "Br1": "3 Y (1 at 2.90, 1 at 2.93 and 1 at 2.98 Å)", "Br2": "3 Y (1 at 2.82, 1 at 2.98 and 1 at 3.00 Å)"}, "shortest_distances_of_other_pairs_Å": {"Y–Y": 3.71}, "lowest_mixture_of_other_formulas": [{"formula": "Y4RhBr6", "space_group": "C2/c", "share_of_atoms": 0.55, "formation_energy_eV_per_atom": -1.771, "structure_is_by_analogy": true}, {"formula": "YBr2", "space_group": "P6_3/mmc", "share_of_atoms": 0.45, "formation_energy_eV_per_atom": -1.941, "structure_is_by_analogy": true}], "energy_above_that_mixture_meV_per_atom": 7}, "notes_on_the_results": {"notes": ["With a gap as narrow as this crystal's, r²SCAN+rVV10 can put the wrong valley lowest, as it does in Ge.", "Through its 6 Br, Y1 shares edges with 6 Y. Through its 5 Br, Y2 shares edges with 2 Y, and corners with 6 Y (Y–Br–Y 78 to 174°). That count leaves out Rh.", "The relaxed crystal is itself among the listed phases, one built by analogy with a form of Tb₇RhBr₁₂.", "No moments survive from a start with parallel spins.", "The band gap is indirect, from a point near k = (0.35, 0, 0.21) to a point near k = (0, 0, 0.4). At their nearest, the two edges' k-points lie 0.21 Å⁻¹ apart. The least direct gap lies at a point near k = (0.39, −0.06, 0.28). Here k is in the reciprocal axes of the conventional cell.", "In r²SCAN+rVV10, a gap as narrow as this crystal's is often half the real one, or less."], "on_the_method": {"known_error": "On compounds with a large volume per atom in our tests, it missed measured formation enthalpies by 0.06 eV per atom and volumes by 1.7% on average. Its competing phases and elements may have used any of our builds. Put on one zero, their energies agreed within 0.13 meV per atom in nine of ten, but about one magnetic run in fifty ended in another state."}}, "run_times": {"relaxation_and_ground_state": ["The learned potential PET-MAD, first guess at the structure, which DFT may not use (20 atoms): 10 s on 4 vCPUs (AMD EPYC).", "r²SCAN+rVV10 single point, 3 runs (20 atoms): from 5 s (3×3×3 k-mesh, spin-polarised, light settings) to 11 s (3×3×3 k-mesh, spin-polarised) on 16 vCPUs, summing to 26 s.", "r²SCAN+rVV10 single point (20 atoms, 3×3×3 k-mesh, light settings): 12 s on 4 vCPUs (Intel Xeon).", "r²SCAN+rVV10 relaxation (20 atoms, 28 k-points, 9 steps): 30 s on 16 vCPUs (AMD EPYC).", "r²SCAN+rVV10 single point with band energies, 3 runs (20 atoms, 54 k-points): from 23 s (bands at 54 k-points) to 40 s (bands at 41 k-points) on 16 vCPUs (Intel Xeon), summing to 87 s.", "Together these used 40 vCPU-minutes."]}}